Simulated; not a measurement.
{"formula": "IrP2O7", "space_group": "P-1", "property": "relaxed structure and formation energy", "method": {"name": "r²SCAN", "program": "Our DFT code, and our DFT code for spin–orbit coupling, in r²SCAN's locally collinear form", "known_error": "On oxides and halides in our tests, it missed measured formation enthalpies by 0.07 eV per atom and volumes by 1% on average. Its competing phases and elements may have used any of our builds. Put on one zero, their energies agreed within 0.13 meV per atom in nine of ten, but about one magnetic run in fifty ended in another state."}, "notes": ["A learned potential took the relaxation's first steps, and DFT finished it. No distortion of lower symmetry was looked for, except any that an order of spins or orbitals brings, so the crystal may be unstable against one.", "The values with spin–orbit coupling rest on a further run, with no atom moved and the spins started along c. All the others leave it out. In our tests on six compounds, our DFT code and VASP differed by 0.01 eV per atom on average in the coupling's effect on the formation energy.", "The hull is built from a list of measured and predicted phases of these elements, in the same method. Most of those were relaxed by a learned potential and then loosely by DFT, which in a few left the potential's cell as it was.", "In our tests the cohesive energies of 22 transition metals missed by 0.4 eV per atom on average, and a compound carries its elements' errors in proportion.", "A label such as Ir1 counts that element's sites, in the structure's order.", "The formation energy is relative to fcc Ir, black P (measured enthalpies usually start from red P or else from white P, which lies higher) and O₂ molecules.", "Our list of phases has no other structure of this formula, so none was compared.", "Its gap is called direct or indirect in the zone of the magnetic cell, which is twice as large as the crystal's primitive cell and folds its bands.", "The magnetic orders were compared without spin–orbit coupling, which is strong on Ir, and can change which is lowest.", "r²SCAN can choose the wrong magnetic order, or give one to a crystal that really has none."], "caution": "Some of these results are doubtful; see the notes after them.", "structure": {"cell": {"a": 4.772, "b": 6.853, "c": 8.067, "alpha": 91.36, "beta": 92.03, "gamma": 106.79}, "sites": [["Ir", "1a", 0, 0, 0], ["Ir", "1h", 0.5, 0.5, 0.5], ["P", "2i", 0.0327, 0.6398, 0.2632], ["P", "2i", 0.3871, 0.7545, 0.8085], ["O", "2i", 0.1389, 0.827, 0.1631], ["O", "2i", 0.1263, 0.327, 0.5817], ["O", "2i", 0.1866, 0.5327, 0.8535], ["O", "2i", 0.2086, 0.9063, 0.822], ["O", "2i", 0.2956, 0.561, 0.3021], ["O", "2i", 0.3621, 0.2166, 0.0613], ["O", "2i", 0.4686, 0.7489, 0.6286]], "relaxed_in": "r²SCAN", "before_relaxation": {"source": "a guess, made by putting other elements into another crystal's structure, and relaxing or resizing it with learned potentials", "space_group": "P-1", "cell": {"a": 4.846, "b": 6.915, "c": 8.058, "alpha": 91.41, "beta": 92.77, "gamma": 105.99}, "sites": [["Ir", "1a", 0, 0, 0], ["Ir", "1h", 0.5, 0.5, 0.5], ["P", "2i", 0.0164, 0.6333, 0.2577], ["P", "2i", 0.3818, 0.7543, 0.8092], ["O", "2i", 0.1268, 0.8148, 0.1548], ["O", "2i", 0.1497, 0.3254, 0.5958], ["O", "2i", 0.1969, 0.5373, 0.8614], ["O", "2i", 0.2048, 0.9041, 0.823], ["O", "2i", 0.2666, 0.5495, 0.3074], ["O", "2i", 0.3575, 0.2062, 0.0682], ["O", "2i", 0.4497, 0.7389, 0.6273]]}}, "values": {"formation_energy_eV_per_atom": -1.822, "energy_above_hull_meV_per_atom": 0, "cohesive_energy_eV_per_atom": 5.2, "band_gap_eV": 0.51, "gap_is_direct": false, "least_direct_gap_eV": 0.56, "density_g_per_cm3": 4.82, "volume_Å3_per_atom": 12.61, "magnetic_order": "antiferromagnetic", "kind_of_order_is_decided_in_this_method": true, "net_moment_μB_per_formula_unit": 0.0, "formation_energy_with_spin_orbit_eV_per_atom": -1.84, "band_gap_with_spin_orbit_eV": 0.5, "dimensions_of_bonding": 3, "is_polar": false, "nearest_neighbours_Å": {"P–O": 1.5, "Ir–O": 1.96}, "neighbours": {"Ir1 and Ir2": "6 O at 1.96 to 2.02 Å [IrO₆ octahedron, angles 87 to 93°]", "P1 and P2": "4 O at 1.50 to 1.60 Å", "O1, O2, O4, O5, O6 and O7": "1 P at 1.50 to 1.53 Å and 1 Ir at 1.96 to 2.02 Å (P–O–Ir 126 to 142°)", "O3": "2 P at 1.59 and 1.60 Å (130° apart)"}, "lowest_mixture_of_other_formulas": [{"formula": "IrP3O9", "space_group": "P-1", "share_of_atoms": 0.65, "formation_energy_eV_per_atom": -1.942, "structure_is_from": "the Materials Project"}, {"formula": "IrO(PO4)", "space_group": "C2/c", "share_of_atoms": 0.35, "formation_energy_eV_per_atom": -1.5, "structure_is_from": "Alexandria"}], "energy_above_that_mixture_meV_per_atom": -35}, "notes_on_the_results": {"notes": ["Through its 6 O, each Ir shares corners with 6 P. Through its 4 O, each P shares corners with 3 Ir and 1 P (P–O–P 130°).", "Without a U, the gap in r²SCAN of a compound with moments on an open d shell can be several times too narrow.", "Spin–orbit coupling takes its largest spin moment from 0.44 to 0.24 μB.", "The two runs' gaps are 0.52 eV with the coupling and 0.53 eV without it, and the gap that is given adds that change to the ground state's own. With the coupling, single spins ended up to 76° from their starting order and axis, so its changes include that.", "With spin–orbit coupling, Ir's spin density can point many ways within each atom, and r²SCAN has no unique form for that. The run with it takes the locally collinear form, which follows the spin's direction at each point. The gap and Ir's spin can depend strongly on that choice, and on the code. The projected form, which is our DFT code's default and takes only the spin along one axis, tends to give narrower gaps, and the multicollinear form wider ones. None is known to be the most accurate. We haven't tested this form's energies or densities of states against another code."]}, "run_times": {"relaxation_and_ground_state": ["The learned potential PET-MAD, first guess at the structure, which DFT may not use (20 atoms): 15 s on 4 vCPUs (AMD EPYC).", "Our DFT code, r²SCAN single point, 21 runs: from 6 s (20 atoms, 72 k-points, light settings) to 37 s (40 atoms, 45 k-points, spin-polarised, light settings) on 16 vCPUs (AMD EPYC), summing to 6.0 min.", "Our DFT code, r²SCAN relaxation, 2 runs (spin-polarised): 28 s (20 atoms, 72 k-points, 8 steps) and 58 s (40 atoms, 45 k-points, 6 steps) on 16 vCPUs (AMD EPYC).", "Our DFT code, r²SCAN single point with band energies, 2 runs (40 atoms, 80 k-points, spin-polarised): 51 s (bands at 75 k-points) and 1.8 min (bands at 156 k-points) on 16 vCPUs (AMD EPYC).", "Our DFT code, r²SCAN single point with band energies (40 atoms, 24 k-points, bands at 16 k-points, spin-polarised): 16 s on 16 vCPUs (Intel Xeon).", "Our DFT code, r²SCAN+SOC single point with band energies (40 atoms, 24 k-points, bands at 16 k-points, with a search for the band edges over many further k-points): 19 min on 16 vCPUs (Intel Xeon).", "Together these used 7.9 vCPU-hours."]}}